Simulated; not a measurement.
{"step": "RuCp2* → Ru(cyclo[CCHCHCHCH])(Cp)* + H*", "covered_by": "NH*, 6 in the cell, or 3.8 a nm²", "abbreviations": {"Cp": "cyclopentadienyl, C5H5"}, "face": "Ru(0001)", "about": "Part of a network of reactions for the thermal atomic layer deposition of Ru on itself. The slab was cut from the crystal at rev-vdW-DF2's lattice (a = 2.711, c = 4.276 Å), and is 6.4 Å thick, with its lowest 50% of atoms held. In rev-vdW-DF2's tests of this slab with Cl, CO and an adatom, a finer k-mesh than the energies' moved an energy of adsorption by up to 0.01 eV (0.5%), a wider cell (where the site was the same) by 0.01 eV (0.6%), and more held layers by 0.07 eV (3.3%), where the percentages are of those energies' mean size.", "method": "Plane-wave PAW DFT in our DFT code. rev-vdW-DF2 made the structures and vibrations, from starts that learned potentials proposed, and r²SCAN+rVV10, optB88-vdW and RPBE are single points on those structures. optB88-vdW is close kin to rev-vdW-DF2, so their agreement shows little. RPBE has no dispersion, so it binds large fragments too weakly, to the slab and to each other. A star marks what is adsorbed. Energies are electronic, with no zero-point energy unless they say so. PET-MAD ran with D3 dispersion. The slab is Ru100, with its lowest 50 atoms held, in a cell of 1.59 nm² by 27.5 Å, with a dipole correction. Its k-mesh is 2×2 shifted for structures and 3×3 shifted for energies, which are extrapolated from a Gaussian smearing of 0.2 eV. Each energy had a search for lower electronic states. rev-vdW-DF2's also tested for a magnet, and the other methods have spin only where it found one. In a bond or a structure the slab's atoms are marked (s) and the layer's (l), and z is from the slab's highest atom under the layer alone. Atoms count as bonded within 1.22 times the sum of their covalent radii plus 0.1 Å, and hollows of different stacking aren't told apart. Wavenumbers are with the slab held still, so by the reduced mass the stretch of a bond to one of its atoms is too low, by up to about half where that atom is much the lighter. The layer is held still too, so the stretch of a heavy atom's bond to one of its light atoms can be several times too low. The layer's copies are spectators, and whatever the equation names is added to them. Every structure has that same count, which stay whole on the slab but are arranged anew, and its energy is taken against the layer alone, as its own search arranged it, which needn't be the lowest way. What is added can squeeze the spectators into the rest of a small cell, which can cost more than on a wide face at this coverage. Only a metal atom that is added, bare or in a complex, may bond to spectators, and not if one of its ligands is their like. Any other bond to one counts as another species, and so as another step. Whether such a layer would form, or last at a process's temperature, isn't tested here. Each reactant and product is at its lowest found, in a cell of its own with the whole layer. But RuCp2* was sought by landing the free molecule, so a lower form may lie behind a barrier. A path may pass through such a form, and the values still count from the given one.", "the_layer_alone_in_rev-vdW-DF2": {"copies_by_their_bonds": {"N to 3 Ru": 6}}, "search": "The learned potential PET-MAD began 18 scans and 40 guesses with the bonds half made, tried tops in 64 further arrangements of the spectators, and refined the lowest. DFT tried 3 of its lowest paths, and a lower one may exist. Moves between sites, of the spectators too, are taken to be faster than the step.", "known_errors": ["Against 15 barriers of small molecules on Ru, Rh, Ir and NiAl, derived from measurements (three are those of functionals that match molecular beams, one of them RPBE), the mean absolute error was 0.41 eV (46% of the mean size) in rev-vdW-DF2, 0.50 (55%) in r²SCAN+rVV10, 0.35 (39%) in optB88-vdW and 0.16 (18%) in RPBE. On average rev-vdW-DF2 put the 7 from the gas 0.56 eV (77%) too low, the 5 splittings on the surface 0.29 eV (31%) too low and the 3 recombinations 0.28 eV (22%) too high. In rev-vdW-DF2, 29 differences between them of over 0.2 eV (0.87 on average) were 58% off, and 86% had the right sign. So rev-vdW-DF2 missed our pass mark (0.2 eV and 25%, with differences under 50% off and 85% right in sign). RPBE met it. Trends between faces are barely tested. No measured case had a halogen, a precursor or a large ligand, or was on Mo or a silicide.", "In all 26 whole reactions that were checked against tabulated enthalpies (of metal halides, carbonyls and RuO₄), all four methods put the way from the gaseous precursor to the film too far uphill, by a mean 1.6 to 1.9 eV a molecule (47% to 57% of the mean size). Their spread doesn't show this error, and how it's shared among the steps is unknown.", "That check is of clean faces. Among spectators only two values were checked, water's binding among O on Ru and CO's barrier to burning among O on Rh (with 0.44 of a layer, against the measured 0.5), and the mean absolute error was 0.18 eV (20% of the mean size) in rev-vdW-DF2, 0.33 (37%) in r²SCAN+rVV10, 0.18 (21%) in optB88-vdW and 0.27 (30%) in RPBE. These are too few for a pass.", "A lower arrangement may exist. A fragment that is no step's reactant has seldom had such a start.", "Of 161 random states and tops on covered faces, a search twice as long from another seed found one lower by over 0.1 eV for 29 (18%), by 1.12 eV at most, and only a higher one for 25. It found one for 1 of the 2 that had none.", "In 14 random cases with no spin in the narrower cells, VASP's r²SCAN+rVV10 gave the saddles' heights over their two ends within 0.008 eV of this program's on average (1.0% of their mean size), and 0.04 eV at worst."], "outcome": "The top is a saddle that was converged on DFT's forces, with a negative curvature along its mode. DFT relaxations from its two sides gave the structures before and after it. Those could stop at 0.05 eV/Å, so either may be a shelf and no true minimum.", "top_above_the_reactants_eV": {"covered": {"rev-vdW-DF2": 0.4, "r²SCAN+rVV10": 0.32, "optB88-vdW": 0.51, "RPBE": 1.04, "range": "0.72 eV, 127% of their mean size (0.19 eV without RPBE)"}, "clean": {"rev-vdW-DF2": 0.27, "r²SCAN+rVV10": 0.28, "optB88-vdW": 0.31, "RPBE": 0.23}}, "top_above_the_free_molecule_eV": {"covered": {"rev-vdW-DF2": -0.31, "r²SCAN+rVV10": -0.55, "optB88-vdW": -0.35, "RPBE": 1.2, "range": "1.75 eV, 290% of their mean size (0.24 eV without RPBE)", "signs": "differ, but only by RPBE's"}, "clean": {"rev-vdW-DF2": -0.85, "r²SCAN+rVV10": -1.15, "optB88-vdW": -0.76, "RPBE": 0.75}}, "rise_of_the_top_from_the_clean_face_eV": {"rev-vdW-DF2": 0.54, "r²SCAN+rVV10": 0.6, "optB88-vdW": 0.41, "RPBE": 0.45, "range": "0.19 eV, 38% of their mean size (0.19 eV without RPBE)", "signs": "agree"}, "rates": {"about": "By transition-state theory, at kT/h over the highest in free energy of the top and the two sides, with no tunnelling, diffusion or count of equivalent paths. Where two fragments meet, a constant is per site, and is to be multiplied by both coverages. The adsorbate's atoms vibrate harmonically on a rigid slab, with imaginary modes and those under 50 cm⁻¹ raised to that, which understates the entropy of what is loosely bound. They leave out the layer's own vibrations and the entropy of its arrangements. The products apart have no energy here, so no rise to them is counted.", "°C": [200, 300, 400], "forward": {"rev-vdW-DF2_zero_point_change_to_the_top_eV": -0.22, "rev-vdW-DF2_prefactor_over_the_top_at_300_°C_per_s": "2.6e+12", "log10_rate_constant_per_s": {"rev-vdW-DF2": [10.4, 10.8, 11.1], "r²SCAN+rVV10": [11.2, 11.5, 11.7], "optB88-vdW": [9.2, 9.9, 10.3], "RPBE": [3.6, 5.2, 6.3], "range": [7.6, 6.3, 5.4], "range_without_RPBE": [2.0, 1.6, 1.4]}}, "from_the_gas": {"about": "Of an ideal gas that is trapped at every collision, and then either leaves or takes this step, on 15 sites a nm². It assumes a free way to where the path begins, which may be a ready hole in the layer, so the real chance may be orders of magnitude lower.", "collisions_per_site_and_s_at_10_Pa": [5300.0, 4800.0, 4500.0], "log10_chance_per_collision_if_the_way_in_is_free": {"rev-vdW-DF2": [0.0, -0.2, -0.4], "r²SCAN+rVV10": [0.0, 0.0, 0.0], "optB88-vdW": [0.0, -0.1, -0.3], "RPBE": [-15.2, -13.1, -11.5], "range": [15.2, 13.1, 11.5], "range_without_RPBE": [0.0, 0.2, 0.4]}}}, "in_rev-vdW-DF2": {"apart": {"RuCp2*": "it lies clear of the slab"}, "along_the_path": {"before": {"eV_against_the_top_on_the_structures_mesh": -0.15, "parting_C2–H3_Å": 1.17, "bonded": "C to 1 Ru; H to 1 Ru"}, "top": {"eV_against_the_top_on_the_structures_mesh": 0.0, "parting_C2–H3_Å": 1.52, "bonded": "C to 1 Ru; H to 1 Ru"}, "after": {"eV_against_the_top_on_the_structures_mesh": -0.25, "parting_C2–H3_Å": 2.31, "bonded": "C to 1 Ru; H to 3 Ru"}}, "at_the_top": {"bonds_to_the_slab_Å": {"C2–Ru(s)": [2.13], "H3–Ru(s)": [1.76]}, "own_bonds_Å": {"Ru1–C2": 2.27, "Ru1–C4": 2.18, "C2–C4": 1.45, "Ru1–C6": 2.17, "C4–C6": 1.43, "Ru1–C8": 2.18, "C6–C8": 1.44, "Ru1–C10": 2.19, "C2–C10": 1.45, "C8–C10": 1.43, "Ru1–C12": 2.18, "Ru1–C14": 2.19, "C12–C14": 1.44, "Ru1–C16": 2.21, "C14–C16": 1.43, "Ru1–C18": 2.21, "C16–C18": 1.43, "Ru1–C20": 2.19, "C12–C20": 1.44, "C18–C20": 1.43}, "bader_charge_e": -0.22, "bader_charges_e": {"Ru1": 0.62, "C2": -0.25, "C4": -0.12, "C6": -0.11, "C8": -0.11, "C10": -0.12, "C12": -0.11, "C14": -0.1, "C16": -0.12, "C18": -0.12, "C20": -0.11}, "work_function_eV": {"the_layer_alone": 4.18, "with_it": 3.76}, "wavenumbers_cm-1": "797i 27 31 39 56 73 134 137 196 197 325 381 396 399 405 424 481 554 558 595 596 785 789 792 797 799 813 817 822 824 842 861 867 878 984 989 992 1007 1036 1038 1040 1093 1097 1161 1237 1268 1273 1330 1341 1341 1358 1374 1393 1398 3057 3068 3088 3092 3122 3126 3135 3136 3145", "to_the_nearest_spectators_Å": ["H17–H(l) 2.83", "H19–N(l) 3.28", "C2–N(l) 3.29"], "structure_Å": "Ru1 0.00 0.00 3.76; C2 1.37 -0.61 2.06; H3 0.21 -0.12 1.20; C4 1.08 -1.71 2.95; H5 0.61 -2.65 2.65; C6 1.59 -1.40 4.25; H7 1.56 -2.06 5.12; C8 2.13 -0.07 4.21; H9 2.59 0.46 5.04; C10 1.96 0.43 2.88; H11 2.26 1.42 2.53; C12 -1.16 0.58 5.51; H13 -0.77 0.52 6.52; C14 -1.87 -0.46 4.81; H15 -2.11 -1.44 5.21; C16 -2.19 0.03 3.51; H17 -2.71 -0.52 2.72; C18 -1.69 1.37 3.40; H19 -1.78 2.01 2.52; C20 -1.06 1.71 4.63; H21 -0.58 2.66 4.87; Ru(s) 1.30 -0.66 -0.07; H(l) -5.41 0.13 2.15; N(l) -2.84 4.80 1.16; N(l) 4.04 -2.26 1.08"}}, "notes": ["RuCp2* is bound differently on the clean face (C to 1 Ru (×3)), so the two faces' values are of unlike states.", "In RPBE the reactant lies above the free molecule at this structure, so barriers and rates from that state mean little there."], "doubts": ["The barrier to getting through the layer from the gas has no estimate here, and may be what limits this step."], "run_times": ["a search for a fragment's layers with the learned potential PET-MAD (162 atoms): 2,599 s on 16 vCPUs (AMD EPYC).", "anneals by molecular dynamics, and relaxations with a learned potential, and not DFT (112 atoms): 93 s on one shared H100.", "relaxations with a learned potential, and not DFT (112 atoms): 1 s on one shared H100.", "rev-vdW-DF2 relaxation of a slab in our DFT code, 4 runs (112 atoms): 84 to 139 s each on 16 vCPUs (AMD EPYC).", "rev-vdW-DF2 single point on a slab in our DFT code, with a search for lower electronic states, 4 runs (112 to 133 atoms): 53 to 1,338 s each on 16 vCPUs (AMD EPYC).", "a search for a fragment's poses with the learned potential PET-MAD (121 atoms): 428 s on 16 vCPUs (AMD EPYC).", "a search for a step's saddles with the learned potential PET-MAD, 2 runs (121 to 133 atoms): 1,082 to 1,269 s each on 16 vCPUs (AMD EPYC).", "a search for a fragment's poses among spectators with the learned potential PET-MAD (133 atoms): 318 s on 16 vCPUs (AMD EPYC).", "rev-vdW-DF2 search for a saddle and its ends in our DFT code, with the learned potential PET-MAD choosing the steps (133 atoms): 2,662 s on 16 vCPUs (AMD EPYC).", "r²SCAN+rVV10 single point on a slab in our DFT code, with a search for lower electronic states, 2 runs (112 to 133 atoms): 317 to 470 s each on 16 vCPUs (AMD EPYC).", "optB88-vdW single point on a slab in our DFT code, with a search for lower electronic states, 2 runs (112 to 133 atoms): 142 to 216 s each on 16 vCPUs (AMD EPYC).", "RPBE single point on a slab in our DFT code, with a search for lower electronic states, 2 runs (112 to 133 atoms): 80 to 139 s each on 16 vCPUs (AMD EPYC).", "rev-vdW-DF2 force constants of an adsorbate by finite differences in our DFT code, 4 runs (133 atoms): 1,630 to 1,935 s each on 16 vCPUs (AMD EPYC)."]}